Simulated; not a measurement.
{"fragment": "Cu(cyclo[CCH2CH2CHCHCH2CH2CH])(hfac)", "formula": "CuC13H12O2F6", "abbreviations": {"hfac": "hexafluoroacetylacetonate, C5HO2F6"}, "face": "θ-CuAl₂(001)", "about": "Part of a network of reactions for the thermal atomic layer deposition of CuAl2 on itself. The slab was cut from the crystal at rev-vdW-DF2's lattice (a = 6.044, c = 4.870 Å), and is 7.1 Å thick, with its lowest 55% of atoms held and Al outermost. In rev-vdW-DF2 it had the lowest surface energy of 29 endings of 9 low-index faces that aren't polar, each in its smallest cell, at chemical potentials midway between those of the film's equilibria with its two neighbouring solids. In rev-vdW-DF2's tests of this slab with Cl, CO and an adatom, a finer k-mesh than the energies' moved an energy of adsorption by up to 0.07 eV (5.8%), a wider cell (where the site was the same) by 0.02 eV (1.8%), and more held layers by 0.10 eV (8.0%), where the percentages are of those energies' mean size. The film is taken to be this form of the crystal, though it may grow in another, or be amorphous.", "method": "Plane-wave PAW DFT. rev-vdW-DF2 made the structures and vibrations, from starts that learned potentials proposed, and r²SCAN+rVV10, optB88-vdW and RPBE are single points on those structures. optB88-vdW is close kin to rev-vdW-DF2, so their agreement shows little, and RPBE has no dispersion, so it binds large fragments too weakly. A star marks what is adsorbed. Each fragment is alone in its cell on a clean face, where a film that grows is crowded and rough. Energies are electronic, with no zero-point energy unless they say so. The slab is Al80Cu30, with its lowest 60 atoms held, in a cell of 1.83 nm² by 27.5 Å, with a dipole correction. Its k-mesh is 2×2 shifted for structures and 3×3 for energies, which are extrapolated from a Gaussian smearing of 0.2 eV. Each energy had a search for lower electronic states. rev-vdW-DF2's also tested for a magnet, and the other methods have spin only where it found one. Free molecules and solids were relaxed in rev-vdW-DF2 too, in cells and meshes of their own, and each method has one cutoff for them and the slab. Atoms count as bonded within 1.22 times the sum of their covalent radii plus 0.1 Å, and hollows of different stacking aren't told apart. Wavenumbers are with the slab held still, so by the reduced mass the stretch of a bond to one of its atoms is too low, by up to about half where that atom is much the lighter.", "search": "The learned potential PET-MAD relaxed 112 starts, which were made by docking it at random sites. It then tried 96 changes to the lowest. Another learned potential relaxed 144 more starts. DFT relaxed 4 of the proposed structures.", "known_errors": ["Against 9 binding energies of H, O and small molecules on Ru, Rh and Ir, derived from measurements, the mean absolute error was 0.33 eV (29% of the mean size) in rev-vdW-DF2, 0.49 (43%) in r²SCAN+rVV10, 0.33 (29%) in optB88-vdW and 0.29 (25%) in RPBE. In rev-vdW-DF2, all of them were too strong. RPBE's error is mostly that of NH₃ and two alkanes, which it binds too weakly or not at all. In rev-vdW-DF2, 7 differences between them of over 0.2 eV (0.61 on average) were 25% off, and 100% had the right sign. So rev-vdW-DF2 missed our pass mark (0.2 eV and 25%, with differences under 50% off and 85% right in sign). Trends between faces are barely tested. No measured case had a halogen, a precursor or a large ligand, or was on Mo or a compound.", "In all 26 whole reactions that were checked against tabulated enthalpies (of metal halides, carbonyls and RuO₄), all four methods put the way from the gaseous precursor to the film too far uphill, by a mean 1.6 to 1.9 eV a molecule (47% to 57% of the mean size). Their spread doesn't show this error, and how it's shared among the steps is unknown.", "A random 75 early fragments were searched again, about three times as hard and from another seed. In rev-vdW-DF2 that found a state over 0.1 eV lower (3% of a mean formation energy) in 6 of them, by at most 0.8 eV. The larger ones among them had had about 50 to 65 starts on PET-MAD, where later ones have 112."], "first_starts_that_became_something_else_on_PET-MAD": {"Cu(cyclo[CCH2CH2CHCHCH2CH2CH])* + hfac*": 27, "Cu(cyclo[CCH2CH2CHCHCH2CH2CH])(CF2C(O)CHC(CF3)O)* + F*": 13, "Cu(cyclo[CCH2CH2CHCHCH2CH2CH])* + CF2C(O)CHC(CF3)O* + F*": 6, "Cu([CH]1[CH2][CH2][CH]2[CH][CH2][CH2][C]12)(hfac)*": 4, "others": 7}, "formation_energy_eV": {"reaction": "Cu(solid) + 13 CH4(g) + 2 H2O(g) + 6 HF(g) → Cu(cyclo[CCH2CH2CHCHCH2CH2CH])(hfac)* + 25 H2(g)", "rev-vdW-DF2": 14.61, "r²SCAN+rVV10": 16.12, "optB88-vdW": 13.88, "RPBE": 19.97, "range": "6.09 eV, 38% of their mean size (2.24 eV without RPBE)", "signs": "agree"}, "in_rev-vdW-DF2": {"bonded": "Cu to 3 Al; C to 1 Al (×2); O to 2 Al; O to 1 Al", "bonds_to_the_slab_Å": {"Cu1–Al(s)": [2.45, 2.62, 2.87], "C2–Al(s)": [2.02], "O21–Al(s)": [1.93, 1.94], "C22–Al(s)": [2.07], "O26–Al(s)": [1.87]}, "own_bonds_Å": {"Cu1–C2": 2.19, "Cu1–C3": 2.28, "C2–C3": 1.37, "C3–C5": 1.51, "C5–C8": 1.55, "Cu1–C11": 2.23, "C8–C11": 1.51, "Cu1–C13": 2.16, "C11–C13": 1.37, "C13–C15": 1.51, "C2–C18": 1.52, "C15–C18": 1.55, "O21–C22": 1.47, "C22–C23": 1.49, "C23–C25": 1.35, "Cu1–O26": 2.12, "C25–O26": 1.34, "C25–C27": 1.51, "C27–F28": 1.36, "C27–F29": 1.35, "C27–F30": 1.37, "C22–C31": 1.52, "C31–F32": 1.36, "C31–F33": 1.36, "C31–F34": 1.36}, "bader_charge_e": -3.37, "bader_charges_e": {"Cu1": -0.05, "C2": -0.67, "C3": -0.11, "C5": 0.04, "C8": 0.05, "C11": -0.09, "C13": -0.1, "C15": 0.03, "C18": 0.04, "O21": -1.4, "C22": -0.07, "C23": -0.05, "C25": 0.58, "O26": -1.32, "C27": 1.71, "F28": -0.65, "F29": -0.64, "F30": -0.62, "C31": 1.69, "F32": -0.64, "F33": -0.66, "F34": -0.63}, "work_function_eV": {"clean": 4.06, "with_it": 3.86}, "largest_move_of_a_slab_atom_Å": 0.78, "poses_and_their_eV_above_it_on_the_structures_mesh": [["Cu to 3 Al; C to 1 Al (×2); O to 2 Al; O to 1 Al", 0.0], ["Cu to 3 Al; C to 1 Al (×2); O to 2 Al; O to 1 Al", 0.18], ["Cu to 4 Al and 1 Cu; C to 1 Al (×2); O to 2 Al; O to 1 Al", 0.19], ["Cu to 3 Al; C to 1 Al (×2); O to 1 Al (×2); F to 1 Al", 0.28]], "structure_Å": "Cu1 0.00 0.00 2.16; C2 1.87 -1.10 2.43; C3 2.05 0.06 3.15; H4 2.42 0.95 2.62; C5 1.84 0.28 4.63; H6 2.71 -0.07 5.21; H7 1.79 1.36 4.80; C8 0.55 -0.38 5.20; H9 0.78 -1.40 5.55; H10 0.24 0.19 6.09; C11 -0.63 -0.46 4.25; H12 -1.42 0.28 4.37; C13 -0.87 -1.53 3.42; H14 -1.86 -1.63 2.97; C15 0.05 -2.72 3.29; H16 -0.28 -3.31 2.42; H17 -0.10 -3.39 4.16; C18 1.56 -2.39 3.15; H19 2.03 -3.24 2.61; H20 2.04 -2.38 4.15; O21 2.36 3.11 1.31; C22 2.02 4.38 1.96; C23 0.70 4.34 2.63; H24 0.42 5.24 3.18; C25 -0.12 3.27 2.71; O26 0.04 2.12 2.05; C27 -1.33 3.30 3.63; F28 -2.40 2.65 3.11; F29 -1.72 4.55 3.95; F30 -1.04 2.67 4.81; C31 3.06 4.64 3.04; F32 2.88 5.86 3.61; F33 4.34 4.60 2.57; F34 3.02 3.72 4.05; Al(s) 0.98 2.07 0.43; Al(s) -1.10 -0.03 -0.03; Al(s) 1.72 -0.92 0.42; Al(s) 3.92 2.88 0.19; Al(s) 2.10 5.63 0.31"}, "notes_on_the_results": {"doubts": ["It moves an atom of the slab by 0.78 Å, so it doesn't simply lie on the face as that was cut."]}, "run_times": ["a search for a fragment's poses with the learned potential PET-MAD (144 atoms): 1,659 s on 16 vCPUs (AMD EPYC).", "relaxations with a learned potential, and not DFT (144 atoms): 55 s on one shared H100.", "rev-vdW-DF2 relaxation of a slab, 5 runs (110 to 144 atoms): 31 to 946 s each on 16 vCPUs (AMD EPYC, Intel Xeon).", "rev-vdW-DF2 single point on a slab, with a search for lower electronic states, 3 runs (110 to 144 atoms): 26 to 789 s each on 16 vCPUs (AMD EPYC, Intel Xeon).", "r²SCAN+rVV10 single point on a slab, with a search for lower electronic states, 2 runs (110 to 144 atoms): 165 to 219 s each on 16 vCPUs (AMD EPYC).", "optB88-vdW single point on a slab, with a search for lower electronic states, 2 runs (110 to 144 atoms): 61 to 90 s each on 16 vCPUs (AMD EPYC).", "RPBE single point on a slab, with a search for lower electronic states, 2 runs (110 to 144 atoms): 47 to 73 s each on 16 vCPUs (AMD EPYC).", "rev-vdW-DF2 force constants of an adsorbate by finite differences in the DFT code, 6 runs (144 atoms): 668 to 3,945 s each on 16 vCPUs (AMD EPYC, Intel Xeon)."]}